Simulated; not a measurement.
{"formula": "NiPt", "space_group": "P2/m", "property": "plasma frequency and Fermi velocity", "method": {"name": "r²SCAN", "program": "The DFT code and BoltzTraP2 26.3.1", "known_error": "In our tests on 28 metals, its plasma frequencies missed the measured ones by 13% in the median and were mostly too high, most of all in the magnets Fe and FeSn, at 1.7 and 2.6 times the measured."}, "notes": ["BoltzTraP2 interpolated the bands from 10175 irreducible k-points. The sums over the Fermi surface are at 300 K, without spin–orbit coupling. The plasma frequency is Drude's, unscreened. All electrons are taken to have one mean free path λ, which isn't calculated. Correlations that make electrons heavier are left out.", "These are the figures of the magnetic order that is given, and can change much with that order.", "The remaining notes are on the crystal's structure and ground state.", "r²SCAN can give a metal moments that are too large, or that the real one lacks, and can choose the wrong order."], "caution": "The crystal's structure or ground state is in some doubt; see the notes after the results.", "structure": {"cell": {"a": 4.618, "b": 5.378, "c": 6.446, "beta": 90.69}, "sites": [["Ni", "1a", 0, 0, 0], ["Ni", "1b", 0, 0.5, 0], ["Ni", "2j", 0.5, 0.2332, 0], ["Ni", "2m", 0.3307, 0, 0.6777], ["Pt", "2n", 0.3316, 0.5, 0.6865], ["Pt", "4o", 0.1705, 0.2446, 0.3189]], "relaxed_in": "r²SCAN", "starting_structure": "a calculated one from the Alexandria database"}, "values": {"plasma_frequency_eV": 4.48, "rms_fermi_velocity_1e5_m_per_s": 4.28, "resistivity_times_mean_free_path_1e-16_ohm_m2": 11.3, "lowest_plasma_frequency_eV": 2.46, "highest_plasma_frequency_eV": 5.28, "resistivity_times_mean_free_path_along_best_axis_1e-16_ohm_m2": 8.4, "resistivity_times_mean_free_path_along_worst_axis_1e-16_ohm_m2": 35.8}, "ground_state": {"method": "r²SCAN", "program": "dft", "energy_above_hull_meV_per_atom": 30, "magnetic_order": "antiferromagnetic"}, "notes_on_the_results": {"notes": ["The plasma frequency is 5.28 eV along b, 5.13 along a and 2.46 along c, with a root mean square of 4.48. On their own k-mesh, these sums have 0.56 states per eV and atom at the Fermi level.", "The resistivity times λ is 8.40 × 10⁻¹⁶ Ω m² along a, 8.47 along b and 35.8 along c, with a harmonic mean of 11.3.", "The remaining notes are on the crystal's structure and ground state.", "The crystal lies 30 meV per atom above another structure of this formula, one from the Materials Project in space group P4/mmm."]}, "run_times": {"this_property": ["r²SCAN single point with band energies, 90 runs (24 atoms, 288 k-points, spin-polarised): from 74 s (bands at 181 k-points) to 6.0 min (bands at 204 k-points) on 16 vCPUs, summing to 3.4 h.", "BoltzTraP2, band interpolation and Boltzmann transport, 4 runs (24 atoms): from 6 s (36 bands, 75 irreducible k-points) to 17 s (40 bands, 1,269 irreducible k-points) on 4 vCPUs (Intel Xeon), summing to 37 s.", "BoltzTraP2, band interpolation and Boltzmann transport, 2 runs (24 atoms, 40 bands): 52 s (3,618 irreducible k-points) and 5.4 min (10,175 irreducible k-points) on 32 vCPUs.", "Together these used 57 vCPU-hours."]}}